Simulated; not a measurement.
{"formula": "MnCr2O8", "space_group": "P-3", "property": "one free layer's structure and bands, and the energy to peel it off the crystal", "method": {"name": "r²SCAN+U+rVV10 (U = 1.7 eV on Mn and 1 eV on Cr), with HSE06 for the gap that is marked so", "program": "dft", "known_error": "Layers with moments or a Hubbard U are all but untested against measurement, and in our tests of r²SCAN+rVV10 on others its exfoliation energies lay within the wide scatter of measurements for three crystals and 35% under the one measurement for a fourth, the gaps of 11 monolayers were on average a fifth narrower than tunnelling spectra give on a substrate (which itself narrows them), and the ionisation energies of three dichalcogenides were within 0.15 eV of the usual values on a substrate, so that with the narrow gaps their affinities came out 0.4 to 0.6 eV too large, while wide-gap BN's ionisation energy was 1.5 eV too small. Those tests were all without HSE06."}, "notes": ["Here k is in the reciprocal vectors of the layer's cell.", "The layer's gap and levels depend on the Hubbard U, and on the program: in our tests on three such layers, two programs' gaps differed by 0.03 to 0.5 eV.", "The layer's values leave out spin–orbit coupling.", "The free layer keeps the order of spins that it has within the crystal, and no other was tried.", "The shortest contact between the crystal's layers is O–O.", "The layer was relaxed with about 14 Å of vacuum between its images, keeping its symmetry, and wasn't tested for distortions or unstable vibrations. Its cell is converged to about 0.3% by its stress, with any steps made between relaxations in fixed cells.", "The space group and the ground state are the bulk crystal's, as are the sizes of the errors in the later notes, though their warnings about the method hold for the layer too.", "The remaining notes are on the crystal's structure and ground state.", "In our tests on oxides, the gap in r²SCAN with a U missed measured ones by 0.5 eV on average, and was about as often too wide as too narrow.", "r²SCAN+U+rVV10 can choose the wrong magnetic order, or give one to a crystal that really has none."], "caution": "Some of these results are doubtful; see the notes after them.", "structure": {"free_layer": {"layer_group_in_its_standard_setting": "p-3", "cell": {"a": 4.936, "b": 4.936, "gamma": 120.0}, "columns": ["element", "x", "y", "height_Å", "moment_within_its_sphere_μB"], "atoms": [["Mn", 0.0, 0.0, 0.0, 2.53], ["Cr", 0.3333, 0.6667, -1.64, 0.04], ["Cr", 0.6667, 0.3333, 1.64, 0.04], ["O", 0.3333, 0.6667, -3.196, 0.04], ["O", 0.0383, 0.3242, -1.103, -0.02], ["O", 0.2859, 0.9617, -1.103, -0.02], ["O", 0.6758, 0.7141, -1.103, -0.02], ["O", 0.3242, 0.2859, 1.103, -0.02], ["O", 0.7141, 0.0383, 1.103, -0.02], ["O", 0.9617, 0.6758, 1.103, -0.02], ["O", 0.6667, 0.3333, 3.196, 0.04]], "relaxed_in": "r²SCAN+U+rVV10 (U = 1.7 eV on Mn and 1 eV on Cr)"}, "bulk_crystal": {"cell": {"a": 4.97, "c": 6.618}, "sites": [["Mn", "1a", 0, 0, 0], ["Cr", "2d", "1/3", "2/3", 0.247], ["O", "2d", "1/3", "2/3", 0.4831], ["O", "6g", 0.0444, 0.325, 0.1658]], "relaxed_in": "r²SCAN+U+rVV10 (U = 1.7 eV on Mn and 1 eV on Cr)", "starting_structure": "a calculated one, made by putting other elements into a structure from the Materials Project or the Crystallography Open Database and relaxing it with the learned potential PET-OMat"}}, "values": {"exfoliation_energy_meV_per_Å2": 18.5, "exfoliation_energy_meV_per_atom": 36, "layer_band_gap_eV": 1.88, "layer_gap_is_direct": null, "layer_least_direct_gap_within_one_spin_eV": 1.93, "layer_least_direct_gap_at": "a point near k = (0.14, 0.2)", "layer_band_gap_hse06_eV": 2.94, "layer_ionisation_energy_eV": 9.16, "layer_electron_affinity_eV": 7.27, "layer_magnetic_order": "ferromagnetic", "layer_net_moment_μB_per_formula_unit": 3.0, "layer_thickness_between_outermost_nuclei_Å": 6.39, "layer_strain_when_freed_percent": -0.7, "layer_spacing_in_the_crystal_Å": 6.62, "shortest_contact_between_layers_Å": 2.88}, "ground_state": {"method": "r²SCAN+U+rVV10", "program": "dft", "energy_above_hull_meV_per_atom": 99, "magnetic_order": "ferromagnetic", "kind_of_order_is_decided_in_this_method": false}, "notes_on_the_results": {"notes": ["The layer's gap comes out indirect, with its valence top at M and its conduction bottom at a point near k = (0.13, 0.18), but by under 0.1 eV, too little for the method to settle.", "In HSE06, by the DFT code, at the same positions and without spin–orbit coupling, the layer's gap is 2.94 eV. The crystal's gap in HSE06 is 2.79 eV.", "The remaining notes are on the crystal's structure and ground state.", "The magnetic order is undecided, since the lowest states are too close to rank with confidence."]}, "run_times": {"this_property": ["r²SCAN+U+rVV10 single point, 6 runs (11 atoms, spin-polarised): from 9 s to 20 s (both of those: 100 k-points) on 4 vCPUs (AMD EPYC), summing to 81 s.", "r²SCAN+U+rVV10 single point (11 atoms, 100 k-points, spin-polarised): 10 s on 16 vCPUs (AMD EPYC).", "r²SCAN+U+rVV10 relaxation in a fixed cell, 3 runs (11 atoms, 25 k-points, spin-polarised, cell with vacuum): from 9 s (5 steps) to 10 s (6 steps) on 16 vCPUs (AMD EPYC), summing to 28 s.", "r²SCAN+U+rVV10 single point with band energies, 3 runs (11 atoms, 25 k-points, spin-polarised, cell with vacuum): from 9 s (bands at 19 k-points) to 18 s (bands at 77 k-points) on 16 vCPUs (AMD EPYC), summing to 39 s.", "HSE06 single point with band energies, 2 runs (11 atoms, spin-polarised): 35 s (25 k-points, bands at 3 k-points, cell with vacuum) and 37 s (72 k-points, bands at 2 k-points) on 16 vCPUs (AMD EPYC).", "Together these used 45 vCPU-minutes."]}}